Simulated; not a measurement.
{"formula": "Ag2HgSiS4", "space_group": "I-42m", "property": "surface energy and band edges", "of": {"face": "(1 0 1)", "termination": "half a plane of Hg, with S at 0.86 Å beneath it as cut"}, "method": {"name": "r²SCAN on a slab", "program": "dft"}, "notes": ["The cut leaves half of one plane on each side, and a face that ends in a whole plane can have very different values.", "The cut breaks 5.6 Ag–S (2.54 Å) and 5.6 Hg–S (2.59 Å) bonds per nm², for the two new faces together.", "The slab is bare and stoichiometric. A learned potential (PET-OMat) chose its cut and starting positions, from which r²SCAN relaxed it.", "The values leave out spin–orbit coupling.", "The remaining notes are on the crystal's structure and ground state.", "r²SCAN puts Cu's and Ag's filled d levels too high, so such a compound's gap is typically 0.6 to 1.1 eV too narrow, and can close."], "caution": "Some of these results are doubtful; see the notes after them.", "values": {"surface_energy_J_per_m2": null, "ionisation_energy_eV": null, "electron_affinity_eV": null}, "structure": {"cell": {"a": 5.567, "c": 11.573}, "sites": [["Ag", "4d", 0, 0.5, 0.25], ["Hg", "2a", 0, 0, 0], ["Si", "2b", 0, 0, 0.5], ["S", "8i", 0.2155, 0.2155, 0.3873]], "relaxed_in": "r²SCAN", "starting_structure": "a calculated one, made by putting other elements into a structure from the Materials Project or the Crystallography Open Database and relaxing it with the learned potential PET-OMat", "slab": {"atoms": 48, "thickness_A": 15.0, "surface_cell": {"a": 5.57, "b": 12.84, "gamma": 90.0}}}, "ground_state": {"method": "r²SCAN", "program": "dft", "energy_above_hull_meV_per_atom": 10, "magnetic_order": "none"}, "notes_on_the_results": {"notes": ["More than 3.5 Å below the face, neighbouring atoms move 0.5 Å against each other as the slab relaxes, so it may no longer be a piece of this crystal. So its figures are unreliable, and none is given as a value.", "The remaining notes are on the crystal's structure and ground state.", "The crystal lies 10 meV per atom above another structure of this formula, one built by analogy with a form of Cu₂HgSiS₄, in space group Pmn2_1."], "on_the_method": {"known_error": "None applies, since it gives no value."}}, "run_times": {"this_property": ["The learned potential PET-OMat, first guess at the structure, which DFT may not use (8 atoms): 8 s on 4 vCPUs (AMD EPYC).", "The learned potential PET-OMat, screening and relaxations of candidate slabs, 3 runs (at most 128 atoms): from 38 s (1 face) to 5.8 min (13 faces) on 16 vCPUs, summing to 8.1 min.", "r²SCAN relaxation in a fixed cell, 7 runs (cell with vacuum): from 15 s (24 atoms, 16 k-points, 5 steps) to 2.0 min (64 atoms, 12 k-points, 6 steps) on 16 vCPUs (AMD EPYC), summing to 7.2 min.", "r²SCAN single point, 12 runs: from 15 s (24 atoms, 36 k-points, cell with vacuum) to 3.3 min (64 atoms, 48 k-points, cell with vacuum) on 16 vCPUs (AMD EPYC), summing to 11 min.", "r²SCAN single point, 5 runs: from 8 s (8 atoms, 6×6×6 k-mesh) to 37 s (24 atoms, 9 k-points, cell with vacuum) on 4 vCPUs (AMD EPYC), summing to 1.8 min.", "r²SCAN single point with band energies, 3 runs (cell with vacuum): from 31 s (32 atoms, 36 k-points, bands at 28 k-points) to 2.1 min (64 atoms, 15 k-points, bands at 17 k-points) on 16 vCPUs (AMD EPYC), summing to 4.0 min.", "r²SCAN single point with band energies, 2 runs (8 atoms, bands at 1 k-point): 5 s (75 k-points) and 7 s (147 k-points) on 4 vCPUs (AMD EPYC).", "HSE06 single point with band energies (8 atoms, 75 k-points, bands at 3 k-points): 24 s on 16 vCPUs (AMD EPYC).", "HSE06 single point, 3 runs (cell with vacuum): from 2.5 min (24 atoms, 9 k-points) to 25 min (48 atoms, 6 k-points) on 16 vCPUs (AMD EPYC), summing to 32 min.", "Together these used 17 vCPU-hours.", "These runs were for 4 cuts of its faces together."]}}